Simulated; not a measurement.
{"formula": "Ni2VBO6", "space_group": "Pnma", "property": "relaxed structure and formation energy", "method": {"name": "r²SCAN+U (U = 2.4 eV on Ni and 1 eV on V)", "program": "dft", "known_error": "On oxides and halides with a U in our tests, it missed measured formation enthalpies by 0.03 eV per atom and volumes by 1% on average. Its competing phases and elements may have used any of our builds. Put on one zero, their energies agreed within 0.13 meV per atom in nine of ten, but about one magnetic run in fifty ended in another state."}, "notes": ["A learned potential took the relaxation's first steps, and DFT finished it. No distortion of lower symmetry was looked for, except any that an order of spins or orbitals brings, so the crystal may be unstable against one.", "The hull is built from a list of measured and predicted phases of these elements, in the same method. Most of those were relaxed by a learned potential and then loosely by DFT, which in a few left the potential's cell as it was.", "The energies of the metals with a U, and of O₂, F₂ and Cl₂, each have a shift that is fitted to measured formation enthalpies.", "A label such as O1 counts that element's sites, in the structure's order.", "The formation energy is relative to Ni's fitted energy, V's fitted energy, α-rhombohedral B and O₂'s fitted energy.", "Our list of phases has no other structure of this formula, so none was compared.", "In our tests on oxides of divalent Mn or Ni, the gap in r²SCAN with a U was mostly too narrow, by up to 1.8 eV.", "r²SCAN+U can choose the wrong magnetic order, or give one to a crystal that really has none."], "values": {"formation_energy_eV_per_atom": -2.016, "energy_above_hull_meV_per_atom": 6, "band_gap_eV": 1.96, "gap_is_direct": true, "least_direct_gap_eV": 1.96, "density_g_per_cm3": 5.0, "volume_Å3_per_atom": 9.14, "magnetic_order": "antiferromagnetic", "kind_of_order_is_decided_in_this_method": true, "net_moment_μB_per_formula_unit": 0.0, "dimensions_of_bonding": 3, "is_polar": false, "nearest_neighbours_Å": {"B–O": 1.43, "V–O": 1.69, "Ni–O": 1.99}, "neighbours": {"Ni": "6 O at 1.99 to 2.10 Å [NiO₆ octahedron, angles 72 to 101°]", "V": "6 O (2 at 1.69 and 4 at 1.89 to 2.12 Å, the nearest two 106° apart) [VO₆ octahedron, uneven bonds, angles 66 to 106°]", "B": "4 O (1 at 1.43, 2 at 1.48 and 1 at 1.56 Å)", "O1, O2 and O4": "1 B at 1.43 to 1.56 Å, 1 V at 1.89 to 2.12 Å and 2 Ni at 1.99 to 2.10 Å", "O3": "1 V at 1.69 Å and 2 Ni at 2.01 and 2.05 Å"}, "shortest_distances_of_other_pairs_Å": {"Ni–Ni": 2.89, "Ni–V": 3.16}, "lowest_mixture_of_other_formulas": [{"formula": "Ni3V2O8", "space_group": "Cmce", "share_of_atoms": 0.65, "formation_energy_eV_per_atom": -1.895, "structure_is_from": "the Materials Project"}, {"formula": "NiB2O4", "space_group": "C2/c", "share_of_atoms": 0.35, "formation_energy_eV_per_atom": -2.258, "structure_is_from": "the Materials Project"}], "energy_above_that_mixture_meV_per_atom": 6}, "structure": {"cell": {"a": 9.746, "b": 8.52, "c": 4.401}, "sites": [["Ni", "8d", 0.1347, 0.0708, 0.0165], ["V", "4c", 0.4185, 0.25, 0.0309], ["B", "4c", 0.2283, 0.25, 0.588], ["O", "4c", 0.0786, 0.25, 0.7133], ["O", "4c", 0.228, 0.25, 0.2634], ["O", "8d", 0.0401, 0.5921, 0.7442], ["O", "8d", 0.2039, 0.6159, 0.2417]], "relaxed_in": "r²SCAN+U (U = 2.4 eV on Ni and 1 eV on V)", "before_relaxation": {"source": "a guess, made by putting other elements into another crystal's structure, and relaxing or resizing it with learned potentials", "space_group": "Pnma", "cell": {"a": 9.721, "b": 8.505, "c": 4.384}, "sites": [["Ni", "8d", 0.1332, 0.0698, 0.0131], ["V", "4c", 0.4157, 0.25, 0.031], ["B", "4c", 0.2257, 0.25, 0.5855], ["O", "4c", 0.0778, 0.25, 0.7144], ["O", "4c", 0.2259, 0.25, 0.2588], ["O", "8d", 0.04, 0.5906, 0.7458], ["O", "8d", 0.2058, 0.615, 0.2383]]}}, "notes_on_the_results": {"notes": ["Through its 6 O, Ni shares edges with 2 Ni, 1 V and 1 B, and corners with 2 Ni (Ni–O–Ni 114°), 4 V and 2 B. Through its 6 O, V shares edges with 2 Ni and 1 B, and corners with 8 Ni and 2 B. Through its 4 O, B shares edges with 2 Ni and 1 V, and corners with 4 Ni and 2 V.", "The relaxed crystal is itself among the listed phases, one built by analogy with a form of Ni₂NbBO₆.", "Occupations of the d shells' natural orbitals, out of 1 for each spin, with U = 2.4 eV on Ni and 1 eV on V: Ni, majority 1.00 × 2, 0.99 × 2, 0.98 and minority 0.99 × 3, 0.16, 0.14; V, 0.38, 0.35, 0.32, 0.28, 0.24 in both spins.", "The band gap is direct, at a point near k = (0.19, 0.4, 0). The conduction bands are as low at the zone-boundary point k = (0, 0.5, 0), to within 0.01 eV. Here k is in the reciprocal axes of the conventional cell."]}, "run_times": {"relaxation_and_ground_state": ["The learned potential PET-OMat, first guess at the structure, which DFT may not use (40 atoms): 12 s on 4 vCPUs (AMD EPYC).", "r²SCAN+U single point, 39 runs (spin-polarised): from 13 s (40 atoms, 45 k-points, light settings) to 46 s (40 atoms, 108 k-points) on 16 vCPUs (AMD EPYC), summing to 17 min.", "r²SCAN+U single point (40 atoms, 45 k-points, light settings): 20 s on 4 vCPUs (AMD EPYC).", "r²SCAN+U relaxation (40 atoms, 45 k-points, spin-polarised, 6 steps): 25 s on 16 vCPUs (AMD EPYC).", "r²SCAN+U single point with band energies, 3 runs (40 atoms, 108 k-points, spin-polarised): from 49 s (bands at 39 k-points) to 63 s (bands at 75 k-points) on 16 vCPUs (AMD EPYC), summing to 2.8 min.", "Together these used 5.3 vCPU-hours."]}}